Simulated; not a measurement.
{"formula": "Na7Co2O6", "space_group": "Cc", "property": "band gap and magnetic moments under pressure", "method": {"name": "r²SCAN+U (U = 2.3 eV on Co), from cells of slightly less and more volume with the shape and atoms relaxed, at 0 K", "program": "dft", "known_error": "In our tests of r²SCAN on nine mostly stiff crystals without moments, the gap's dE/d ln V was on average 1.0 eV from the measured one and its dE/dP 7 meV per GPa, though a soft crystal's error per GPa can be many times that, and those tests say nothing of a magnet's slopes."}, "notes": ["The remaining notes are on the crystal's structure and ground state.", "In our tests on oxides, the gap in r²SCAN with a U missed measured ones by 0.5 eV on average, and was about as often too wide as too narrow.", "r²SCAN+U can choose the wrong magnetic order, or give one to a crystal that really has none.", "With a U, an order of the d orbitals can distort a crystal far more than it really does."], "structure": {"cell": {"a": 14.459, "b": 5.753, "c": 10.585, "beta": 105.13}, "sites": [["Na", "4a", 0, 0.0324, 0], ["Na", "4a", 0.0499, 0.4597, 0.3904], ["Na", "4a", 0.1027, 0.0993, 0.7853], ["Na", "4a", 0.205, 0.1276, 0.5387], ["Na", "4a", 0.2639, 0.4316, 0.943], ["Na", "4a", 0.3257, 0.1394, 0.3439], ["Na", "4a", 0.4369, 0.0944, 0.0955], ["Co", "4a", 0.143, 0.3868, 0.1564], ["Co", "4a", 0.3893, 0.3858, 0.7317], ["O", "4a", 0.09, 0.3178, 0.6037], ["O", "4a", 0.1438, 0.234, 0.9979], ["O", "4a", 0.1732, 0.264, 0.3207], ["O", "4a", 0.3649, 0.2704, 0.5702], ["O", "4a", 0.3855, 0.2264, 0.8747], ["O", "4a", 0.4376, 0.3318, 0.2693]], "relaxed_in": "r²SCAN+U (U = 2.3 eV on Co)", "starting_structure": "a measured one from the Crystallography Open Database"}, "values": {"gap_slope_with_pressure_meV_per_GPa": -38.7, "gap_slope_with_log_volume_eV": 1.87, "least_direct_gap_slope_with_log_volume_eV": 1.83, "log_moment_slope_with_log_volume": 0.04, "hydrostatic_bulk_modulus_GPa": 48.3}, "ground_state": {"method": "r²SCAN+U", "program": "dft", "energy_above_hull_meV_per_atom": 5, "band_gap_eV": 1.18, "magnetic_order": "ferrimagnetic"}, "notes_on_the_results": {"notes": ["With 2% less and more volume (steps of 0.02 in ln V), and the shape and atoms relaxed, in the same magnetic order, the pressure changes by +1.01 and −0.92 GPa, which is a bulk modulus of 48.3 GPa. Each 1% of volume changes a by 0.45%, b by 0.31% and c by 0.17%, and the angles too.", "The r²SCAN+U gap changes by −36 meV when squeezed and by +38 meV when stretched, so dE/d ln V is 1.87 eV and dE/dP is −38.7 meV per GPa.", "The least direct gap changes by −36 meV when squeezed and by +37 meV when stretched, so its dE/d ln V is 1.83 eV and its dE/dP is −37.9 meV per GPa.", "The integral of the spin density's size, which is 0.49 μB per atom, changes by −0.07% when squeezed and by +0.07% when stretched, so d ln m/d ln V is 0.04. The net moment doesn't change.", "The remaining notes are on the crystal's structure and ground state.", "The crystal's relaxation began in space group C2/c with 30 atoms in the primitive cell, and didn't keep that symmetry."]}, "run_times": {"this_property": ["r²SCAN+U relaxation in a fixed cell, 7 runs (30 atoms, 108 k-points, spin-polarised): from 90 s (2 steps) to 5.1 min (7 steps) on 16 vCPUs (AMD EPYC), summing to 23 min.", "r²SCAN+U single point with band energies, 3 runs (30 atoms, 108 k-points, spin-polarised): from 57 s (bands at 35 k-points) to 97 s (bands at 44 k-points) on 16 vCPUs (AMD EPYC), summing to 3.8 min.", "Together these used 7.0 vCPU-hours."]}}